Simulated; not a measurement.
{"formula": "NbPd5Pt6", "space_group": "Immm", "property": "plasma frequency and Fermi velocity", "method": {"name": "r²SCAN", "program": "The DFT code and BoltzTraP2 26.3.1", "known_error": "In our tests on 28 metals, its plasma frequencies missed the measured ones by 13% in the median and were mostly too high, most of all in the magnets Fe and FeSn, at 1.7 and 2.6 times the measured."}, "notes": ["The sums over the Fermi surface are at 300 K, without spin–orbit coupling. The plasma frequency is Drude's, unscreened. All electrons are taken to have one mean free path λ, which isn't calculated. Correlations that make electrons heavier are left out."], "caution": "Some of these results are doubtful; see the notes after them.", "values": {"plasma_frequency_eV": 3.99, "rms_fermi_velocity_1e5_m_per_s": 2.88, "resistivity_times_mean_free_path_1e-16_ohm_m2": 10.4, "lowest_plasma_frequency_eV": 3.86, "highest_plasma_frequency_eV": 4.17, "resistivity_times_mean_free_path_along_best_axis_1e-16_ohm_m2": 9.14, "resistivity_times_mean_free_path_along_worst_axis_1e-16_ohm_m2": 11.9}, "structure": {"cell": {"a": 3.911, "b": 7.937, "c": 11.765}, "sites": [["Nb", "2a", 0, 0, 0], ["Pd", "2d", 0.5, 0, 0.5], ["Pd", "4i", 0, 0, 0.3358], ["Pd", "4j", 0.5, 0, 0.1656], ["Pt", "4h", 0, 0.2569, 0.5], ["Pt", "8l", 0, 0.2466, 0.1656]], "relaxed_in": "r²SCAN", "starting_structure": "a calculated one from the Alexandria database"}, "ground_state": {"method": "r²SCAN", "program": "dft", "energy_above_hull_meV_per_atom": 0, "magnetic_order": "none"}, "notes_on_the_results": {"notes": ["The plasma frequency is 4.17 eV along a, 3.92 along b and 3.86 along c, with a root mean square of 3.99. On their own k-mesh, these sums have 1.12 states per eV and atom at the Fermi level.", "The resistivity times λ is 9.14 × 10⁻¹⁶ Ω m² along a, 10.6 along b and 11.9 along c, with a harmonic mean of 10.4.", "A check of the slopes at some points suggests that the interpolation makes the plasma frequency about 5% too low."]}, "run_times": {"this_property": ["r²SCAN single point with band energies, 29 runs (12 atoms, 288 k-points): from 9 s (bands at 76 k-points) to 56 s (bands at 799 k-points) on 16 vCPUs, summing to 18 min.", "BoltzTraP2, band interpolation and Boltzmann transport, 4 runs (12 atoms, 10 bands): from 3 s (76 irreducible k-points) to 12 s (1,319 irreducible k-points) on 4 vCPUs (Intel Xeon), summing to 23 s.", "BoltzTraP2, band interpolation and Boltzmann transport, 2 runs (12 atoms, 10 bands): 49 s (3,789 irreducible k-points) and 7.8 min (11,197 irreducible k-points) on 32 vCPUs (AMD EPYC).", "Together these used 9.5 vCPU-hours."]}}